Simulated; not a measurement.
{"formula": "Y4Rh2In5", "space_group": "P2/m", "property": "relaxed structure and formation energy", "method": {"name": "r²SCAN", "program": "dft", "known_error": "On alloys and other crystals with few anions or none in our tests, it missed measured formation enthalpies by 0.05 eV per atom and volumes by 1.5% on average. Its competing phases and elements may have used any of our builds. Put on one zero, their energies agreed within 0.13 meV per atom in nine of ten, but about one magnetic run in fifty ended in another state."}, "notes": ["A learned potential took the relaxation's first steps, and DFT finished it. No distortion of lower symmetry was looked for, except any that an order of spins or orbitals brings, so the crystal may be unstable against one.", "The hull is built from a list of measured and predicted phases of these elements, in the same method. Most of those were relaxed by a learned potential and then loosely by DFT, which in a few left the potential's cell as it was.", "In our tests the cohesive energies of 22 transition metals missed by 0.4 eV per atom on average, and a compound carries its elements' errors in proportion.", "The states at the Fermi level are averaged over about 0.1 eV.", "A label such as Y1 counts that element's sites, in the structure's order.", "The formation energy is relative to hcp Y (ferromagnetic in r²SCAN, unlike the real metal; the moments lower that metal by about 40 meV per Y atom), fcc Rh and tetragonal In.", "Our list of phases has no other structure of this formula, so none was compared."], "structure": {"cell": {"a": 7.684, "b": 3.6, "c": 9.604, "beta": 94.48}, "sites": [["Y", "2m", 0.2804, 0, 0.5554], ["Y", "2m", 0.3274, 0, 0.1477], ["Rh", "2n", 0.425, 0.5, 0.3578], ["In", "1b", 0, 0.5, 0], ["In", "2n", 0.0483, 0.5, 0.3224], ["In", "2n", 0.3215, 0.5, 0.8461]], "relaxed_in": "r²SCAN", "before_relaxation": {"source": "a calculated one from the Alexandria database", "space_group": "P2/m", "cell": {"a": 7.7, "b": 3.63, "c": 9.659, "beta": 94.37}, "sites": [["Y", "2m", 0.2802, 0, 0.5573], ["Y", "2m", 0.3249, 0, 0.1483], ["Rh", "2n", 0.4258, 0.5, 0.3588], ["In", "1b", 0, 0.5, 0], ["In", "2n", 0.048, 0.5, 0.3245], ["In", "2n", 0.3242, 0.5, 0.8488]]}}, "values": {"formation_energy_eV_per_atom": -0.704, "energy_above_hull_meV_per_atom": 65, "cohesive_energy_eV_per_atom": 4.28, "band_gap_eV": 0.0, "states_at_fermi_level_per_eV_per_atom": 0.54, "unenhanced_sommerfeld_coefficient_mJ_per_K2_per_mol_of_atoms": 1.28, "density_g_per_cm3": 7.12, "volume_Å3_per_atom": 24.08, "magnetic_order": "none", "dimensions_of_bonding": 3, "is_polar": false, "nearest_neighbours_Å": {"Y–Rh": 2.76, "Rh–In": 2.87, "In–In": 2.98}, "neighbours": {"Y1": "4 Rh (2 at 2.90 and 2 at 2.96 Å), 6 In (2 at 3.29, 2 at 3.32 and 2 at 3.39 Å) and 3 Y (2 at 3.60 and 1 at 3.62 Å)", "Y2": "2 Rh at 2.76 Å (81° apart), 8 In at 3.24 to 3.41 Å and 2 Y at 3.60 Å", "Rh": "6 Y (2 at 2.76, 2 at 2.90 and 2 at 2.96 Å), 2 In at 2.87 and 2.89 Å and 1 Rh at 2.88 Å", "In1": "6 In (2 at 2.98, 2 at 3.09 and 2 at 3.60 Å) and 4 Y at 3.32 Å", "In2": "1 Rh at 2.89 Å, 5 In (2 at 3.09 to 3.16 and 3 at 3.55 to 3.60 Å) and 6 Y (2 at 3.29, 2 at 3.35 and 2 at 3.39 Å)", "In3": "1 Rh at 2.87 Å, 4 In (1 at 2.98, 1 at 3.16 and 2 at 3.60 Å) and 6 Y (2 at 3.24, 2 at 3.32 and 2 at 3.41 Å)"}, "lowest_mixture_of_other_formulas": [{"formula": "Y3Rh2In4", "space_group": "P-6", "share_of_atoms": 0.515, "formation_energy_eV_per_atom": -0.789, "structure_is_by_analogy": true}, {"formula": "Y11Rh4In9", "space_group": "Cmmm", "share_of_atoms": 0.242, "formation_energy_eV_per_atom": -0.78, "structure_is_from": "Alexandria"}, {"formula": "Y3RhIn5", "space_group": "P-62m", "share_of_atoms": 0.242, "formation_energy_eV_per_atom": -0.718, "structure_is_by_analogy": true}], "energy_above_that_mixture_meV_per_atom": 65}, "notes_on_the_results": {"notes": ["No lower state came from starting with parallel or opposed spins."]}, "run_times": {"relaxation_and_ground_state": ["The learned potential PET-MAD, first guess at the structure, which DFT may not use (11 atoms): 10 s on 4 vCPUs (Intel Xeon).", "r²SCAN single point, 3 runs (11 atoms): from 24 s (120 k-points, light settings) to 43 s (48 k-points, spin-polarised) on 4 vCPUs (Intel Xeon), summing to 95 s.", "r²SCAN single point, 9 runs: from 5 s to 27 s (both of those: 11 atoms, 120 k-points, spin-polarised, light settings) on 16 vCPUs, summing to 2.5 min.", "r²SCAN relaxation, 2 runs (11 atoms): 12 s (144 k-points, 5 steps) and 27 s (320 k-points, 4 steps) on 16 vCPUs.", "r²SCAN single point with band energies (11 atoms, 160 k-points, bands at 251 k-points): 9 s on 16 vCPUs (AMD EPYC).", "Together these used 60 vCPU-minutes."]}}